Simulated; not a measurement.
{"formula": "TiSi2O6", "space_group": "C2/c", "property": "point defect", "of": {"defect": "P on Si's site"}, "method": {"name": "r²SCAN supercell at one k-point, searched from several starting structures in PBEsol, corrected for its size, and set against HSE06's band edges", "program": "VASP 6.6.1, with our DFT code for the band edges and the permittivity, and pydefect 0.10.1 for the correction"}, "notes": ["Charges from +1 to −1 were calculated, in a supercell of 72 atoms whose images lie 9.6 Å apart. There, at one mean-value k-point, away from Γ, VASP relaxed eleven defect structures with PBEsol, and then, with r²SCAN, the best at each charge that the defect held. A relaxation stops, often at its first step in the second functional, once it is predicted to gain under 4 meV more in the first or 8 meV in the second, and that gain is counted. One that runs out of steps may have up to 50 meV left. The size correction (after Kumagai and Oba) uses a static permittivity of 7.9 to 10.0 by axis.", "Only the nearest neighbours are listed, so longer bonds may be left out. In such a compound of Ti, HSE06's gap may be too wide as well as too narrow, and the levels' depths err with it. The edges' error also passes into the formation energies of charged states, and of those with a shallow or localised carrier.", "The remaining notes are on the crystal's structure and ground state.", "In a wide-gap oxide of Ti, V, Nb, Ta, Mo or W, the gap in r²SCAN is typically 0 to 15% below the measured edge of absorption, by our tests."], "caution": "Some of these results are doubtful; see the notes after them.", "values": {"host_band_gap_eV": 5.21, "stable_charges": [1, 0], "transition_levels": [{"charges": "+1/0", "above_valence_band_eV": 4.22, "below_conduction_band_eV": 1.0}], "formation_energy_with_fermi_level_at_valence_band_top_eV": {"+1": -3.83, "0": 0.39}, "formation_energy_with_fermi_level_in_mid_gap_eV": -1.22, "growth_for_these_energies": {"favours_the_defect": "most", "chemical_potentials_from_elements_at_0_K_eV": {"P": 0.0, "Si": -2.25}, "in_equilibrium_with": ["the phases into which the crystal would decompose, in its place", "elemental P", "solid SiO₂ from the Materials Project", "solid TiO₂ from the Materials Project", "solid Ti₂O(PO₄)₂ (structure by analogy)"]}, "unpaired_electrons": {"+1": 0, "0": 1}, "capture_of_a_carrier": {"charge_before": 0, "captures": "hole", "zero_phonon_line_eV": 4.22, "relaxation_energy_eV": 0.55, "mean_phonon_energy_meV": 99, "huang_rhys_factor": 5.6, "classical_barrier_to_nonradiative_capture_eV": 6.09, "emission_peak_if_radiative_eV": 3.67, "emission_width_at_300_K_eV": 0.56}}, "structure": {"cell": {"a": 9.615, "b": 8.729, "c": 5.312, "beta": 109.93}, "sites": [["Ti", "4e", 0, 0.1083, 0.25], ["Si", "8f", 0.2017, 0.4164, 0.2499], ["O", "8f", 0.1166, 0.0697, 0.6332], ["O", "8f", 0.1397, 0.2422, 0.2226], ["O", "8f", 0.1419, 0.4931, 0.9574]], "relaxed_in": "r²SCAN", "starting_structure": "a calculated one from the Materials Project"}, "ground_state": {"method": "r²SCAN", "program": "our DFT code", "energy_above_hull_meV_per_atom": 24, "magnetic_order": "none"}, "notes_on_the_results": {"notes": ["Aligned by the mean electrostatic potential, HSE06's valence-band top lies 0.80 eV below r²SCAN's, and its conduction-band bottom 0.57 eV above r²SCAN's, whose gap is 3.85 eV with the supercell's settings. Unless it is said below, a deep level stays put while those edges move, so its depth changes by that edge's shift.", "At a charge of +1, it has 4 O at 1.52 to 1.55 Å, where Si had 4 O at 1.61 to 1.65 Å. At a charge of 0, with one unpaired electron and 62% of the atoms' spin on one Ti, it has 4 O at 1.49 to 1.55 Å, where Si had 4 O at 1.61 to 1.65 Å.", "These energies put the crystal 24 meV per atom above its competing phases of other formulas, which is within the functional's error, so it is taken as level with them, which narrows the chemical potentials' range or fixes them.", "At a charge of 0 the defect can capture a hole from the valence-band top, which frees 4.22 eV. The atoms then move, by 0.9 amu^½ Å in mass-weighted distance, and give 0.55 eV to phonons, so the emission peaks at 3.67 eV. Of that relaxation, 0.27 eV is the correction for the cell's size, mostly for the ions' polarisation beyond it. The motion and its forces are only those within the cell. By the forces that set off that motion, the phonons' mean energy is 99 meV, and so the Huang–Rhys factor is 5.6. That makes the band 0.55 eV wide at half its height in the cold, and 0.56 eV at 300 K. The two states' parabolas cross 6.1 eV up, which is the classical barrier to capture without light. Any error in HSE06's gap passes into these energies. Stiff modes rule the phonons' mean energy, so the Huang–Rhys factor is a lower bound. The hole is taken from its band's edge, though by this method it first traps itself in this crystal, by 0.72 eV, which would lower the zero-phonon line by as much. In our tests in GaN, this method's emission peaks were 0.15 to 0.9 eV too low.", "With the Fermi level at the valence-band top, the formation energy is 7.08 eV at a charge of −1. By these runs that charge is never stable, and in a larger cell the defect may not keep it.", "O₂ is taken as no richer than at 1000 K and 1 bar, and all else is at 0 K. With the Fermi level less than 3.83 eV above the valence-band top its energy is below zero, so it would form until it had pushed the Fermi level back."], "on_the_method": {"known_error": "Twenty donors' levels were 0.15 eV from measured ones on average, but the seven deeper than 0.1 eV were 0.4 off and the worst 1.4; formation energies were 0.5 eV off for Schottky and Frenkel pairs, nearly all in halides, and a like calculation of neutral oxygen vacancies was 0.8 eV off."}}, "run_times": {"this_property": ["Our DFT code, r²SCAN single point (18 atoms, 48 k-points): 3 s on 16 vCPUs (AMD EPYC).", "Our DFT code, HSE06 single point with band energies (18 atoms, 30 k-points, bands at 3 k-points): 72 s on 16 vCPUs (Intel Xeon).", "Our DFT code, r²SCAN single point with band energies (18 atoms, 96 k-points, bands at 4 k-points): 2 s on one H100 GPU.", "Our DFT code, r²SCAN DFPT Γ-point phonons, permittivity and Born charges with their ground state (18 atoms, 48 k-points, further k-points of its own for the field's response): 4 s on one H100 GPU.", "pydefect, finite-size charge corrections, 12 runs: 2 to 3 s each on 4 vCPUs (AMD EPYC), summing to 33 s.", "Its runs, timed or not, include those on the perfect crystal, and any on an element, but not those behind its hull of competing phases."]}}